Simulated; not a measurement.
{"formula": "CaSnF6", "space_group": "Fm-3m", "property": "surface energy and band edges", "of": {"face": "(1 0 0)", "termination": "F, with CaSnF4 at 1.97 Å beneath it as cut"}, "method": {"name": "r²SCAN on a slab, with HSE06 for the band edges that are marked so", "program": "dft", "known_error": "In our tests on ten faces, ionisation energies were on average 0.4 eV off in HSE06 and 0.8 in r²SCAN, and up to 1.1 and 1.7 too low (MgO), and seven faces' affinities 0.3 and 0.4 eV off on average, and up to 0.9 and 1.2; the surface energy is untested."}, "notes": ["The band edges are the crystal's own, and leave out the face's states in the gap.", "The cut breaks 5.6 Ca–F (2.25 Å) bonds per nm², for the two new faces together.", "The slab is bare and stoichiometric. A learned potential (PET-OMat) chose its cut and starting positions, from which r²SCAN relaxed it, with its middle held. A reconstruction may have been missed.", "The values leave out spin–orbit coupling.", "The remaining notes are on the crystal's structure and ground state.", "The gap of a halide in r²SCAN is typically 25 to 35% too narrow, by our tests."], "caution": "Some of these results are doubtful; see the notes after them.", "values": {"surface_energy_J_per_m2": 0.35, "ionisation_energy_eV": 10.5, "electron_affinity_eV": 3.83, "ionisation_energy_hse06_eV": 11.66, "electron_affinity_hse06_eV": 3.57, "gap_at_face_eV": 5.88, "filled_surface_states_above_valence_top_eV": 0.78, "tensile_surface_stress_averaged_over_directions_N_per_m": 0.4, "outer_atoms_move_out_from_slab_middle_A": {"F": 0.01}}, "structure": {"cell": {"a": 8.427}, "sites": [["Ca", "4a", 0, 0, 0], ["Sn", "4b", 0.5, 0.5, 0.5], ["F", "24e", 0.2664, 0, 0]], "relaxed_in": "r²SCAN", "starting_structure": "a calculated one from the Materials Project", "slab": {"atoms": 40, "thickness_A": 21.1, "surface_cell": {"a": 5.96, "b": 5.96, "gamma": 90.0}}}, "ground_state": {"method": "r²SCAN", "program": "dft", "energy_above_hull_meV_per_atom": 0, "magnetic_order": "none"}, "notes_on_the_results": {"notes": ["The gap is wider than any in our tests, so the band edges may be off by more than in those."]}, "run_times": {"this_property": ["The learned potential PET-OMat, first guess at the structure, which DFT may not use (8 atoms): 8 s on 4 vCPUs (Intel Xeon).", "The learned potential PET-OMat, screening and relaxations of candidate slabs, 3 runs (at most 128 atoms): from 79 s (1 face) to 5.2 min (7 faces) on 16 vCPUs (AMD EPYC), summing to 8.7 min.", "r²SCAN relaxation in a fixed cell (24 atoms, 9 k-points, cell with vacuum, 4 steps): 23 s on 4 vCPUs (AMD EPYC).", "r²SCAN relaxation in a fixed cell, 5 runs (cell with vacuum): from 15 s (40 atoms, 9 k-points, 5 steps) to 79 s (72 atoms, 4 k-points, 12 steps) on 16 vCPUs (AMD EPYC), summing to 2.9 min.", "r²SCAN single point, 8 runs: from 10 s (8 atoms, 96 k-points) to 48 s (40 atoms, 16 k-points, cell with vacuum) on 4 vCPUs (AMD EPYC), summing to 3.2 min.", "r²SCAN single point, 3 runs (cell with vacuum): from 18 s (48 atoms, 12 k-points) to 35 s (72 atoms, 9 k-points) on 16 vCPUs (AMD EPYC), summing to 72 s.", "r²SCAN single point with band energies, 3 runs (cell with vacuum): from 40 s (40 atoms, 16 k-points, bands at 17 k-points) to 60 s (72 atoms, 9 k-points, bands at 15 k-points) on 16 vCPUs (AMD EPYC), summing to 2.4 min.", "r²SCAN single point with band energies (8 atoms, 4×4×4 k-mesh, bands at 1 k-point): 6 s on 4 vCPUs (AMD EPYC).", "HSE06 single point (8 atoms, 4×4×4 k-mesh): 9 s on 16 vCPUs (AMD EPYC).", "HSE06 single point, 2 runs (cell with vacuum): 2.1 min (24 atoms, 9 k-points) and 4.8 min (32 atoms, 6 k-points) on 16 vCPUs (AMD EPYC).", "Together these used 6.2 vCPU-hours.", "These runs were for 3 cuts of its faces together."]}}